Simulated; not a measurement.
{"formula": "Zn2TiO4", "space_group": "P4_322", "property": "thermal expansion", "method": {"name": "the quasi-harmonic approximation to first order (Grüneisen's relation), by finite displacements in r²SCAN", "program": "The DFT code for the forces and stresses, with our own scripts for the phonons and their sums", "known_error": "In our test of r²SCAN on 31 insulators without moments, mostly simple and all bonded in three dimensions, the mean coefficient near 300 K was typically 9% from the measured one, and nine in ten were within 20%, while the seven whose axes were compared, all uniaxial, were typically 1 × 10⁻⁶/K off along an axis and 4 at worst, which a crystal that expands more may exceed."}, "notes": ["The phonons are frozen waves at one special wavevector, in a supercell of 112 atoms, with the crystal pulled and pushed by up to 0.8%.", "The modes and the stiffness are kept as at 0 K, so above 300 K a real crystal's coefficient usually rises further than these do.", "The full quasi-harmonic approximation, which lets the crystal soften as it swells and here, as a simplification, takes each frequency as a straight line in the strain, tends to overshoot in insulators.", "The listed modes are at the volume of 0 K, and their Grüneisen parameters are for pressure from all sides. A single mode's is less sure than a group's, above all at a low frequency.", "Left out are defects, melting and other changes of phase, and any anharmonicity beyond the modes' shift with strain.", "A mean coefficient is over the directions, and at one temperature unless a range is named. The bulk moduli are Reuss's bound. Those at 0 and 300 K are the static lattice's at those temperatures' volumes, so they have only the softening that comes from swelling. The modes are grouped by frequency, and their Grüneisen parameters are weighted by heat capacity. Those, the thermal pressures and any compliances are at the volume of 0 K with zero-point motion, and the mean coefficient is the thermal pressure over three times the modulus there.", "Wavevectors q are in the reciprocal axes of the conventional cell.", "The remaining notes are on the crystal's structure and ground state.", "The gap in r²SCAN is typically 20 to 30% too narrow, by our tests."], "structure": {"cell": {"a": 5.999, "c": 8.38}, "sites": [["Zn", "4a", 0, 0.2432, 0], ["Zn", "4c", 0.2534, 0.2534, 0.625], ["Ti", "4b", 0.5, 0.2376, 0], ["O", "8d", 0.0244, 0.2646, 0.2503], ["O", "8d", 0.265, 0.4844, 0.0168]], "relaxed_in": "r²SCAN", "starting_structure": "a measured one from the Crystallography Open Database"}, "values": {"mean_linear_expansion_at_300_K_1e-6_per_K": 8.6, "expansion_by_axis_at_300_K_1e-6_per_K": {"a": 8.2, "b": 8.2, "c": 9.4}, "thermal_pressure_by_axis_at_300_K_MPa_per_K": {"a": 4.5, "b": 4.5, "c": 4.5}, "compliances_at_0_K_per_TPa": {"S11 + S12": 5.15, "S13": -3.34, "S33": 8.78}, "mean_linear_expansion_by_temperature_1e-6_per_K": {"100 K": 3.5, "200 K": 6.9, "300 K": 8.6, "400 K": 9.4, "500 K": 9.9, "700 K": 10.3, "1000 K": 10.6, "1300 K": 10.7}, "mean_linear_expansion_from_300_to_1000_K_1e-6_per_K": 10.1, "fully_quasi_harmonic_expansion_at_300_K_1e-6_per_K": 8.9, "mean_gruneisen_parameter_at_300_K": 1.49, "mean_frequency_by_third_of_the_modes_cm-1": {"lowest": 142, "middle": 321, "highest": 547}, "gruneisen_parameter_by_third_of_the_modes": {"lowest": 1.4, "middle": 1.6, "highest": 1.4}, "part_of_mean_expansion_by_third_of_the_modes_1e-6_per_K": {"lowest": 3.3, "middle": 3.3, "highest": 2.0}, "thermal_pressure_at_300_K_MPa_per_K": 4.5, "zero_point_swelling_percent_of_volume": 0.77, "volume_at_300_K_Å3_per_atom": 10.9, "density_at_300_K_g_per_cm3": 5.28, "static_bulk_modulus_GPa": 179, "bulk_modulus_at_0_K_GPa": 174, "bulk_modulus_at_300_K_GPa": 171, "heat_capacity_at_constant_pressure_at_300_K_J_per_K_mol_atoms": 19.9, "specific_heat_at_300_K_J_per_g_K": 0.573, "calculated_wavevectors": [{"at": "q = (1/4, 1/4, 1/4)", "modes_as_cm-1_and_gruneisen_parameter": [[67, 0.4], [77, 0.3], [89, 1.3], [93, 2.3], [96, 2.0], [102, 1.5], [105, 1.4], [108, 0.9], [112, 1.2], [117, 0.8], [121, 1.8], [128, 1.5], [129, 1.6], [135, 1.8], [138, 1.9], [147, 1.6], [153, 1.6], [156, 1.1], [157, 1.2], [162, 1.3], [166, 1.2], [171, 1.58], [178, 1.3], [189, 1.68], [206, 1.34], [219, 1.82], [226, 1.71], [231, 1.53], [234, 1.89], [239, 1.65], [242, 2.0], [252, 1.8], [260, 1.83], [265, 2.14], [273, 2.0], [275, 1.84], [281, 1.7], [290, 1.5], [292, 2.08], [295, 1.8], [310, 1.47], [314, 1.74], [320, 1.46], [331, 1.45], [336, 1.54], [346, 1.6], [352, 1.41], [360, 1.57], [363, 1.61], [363, 1.38], [380, 1.3], [386, 1.44], [394, 1.47], [407, 1.38], [411, 1.54], [416, 1.34], [425, 1.28], [428, 1.3], [441, 1.35], [444, 1.29], [452, 1.29], [459, 1.12], [468, 1.85], [478, 1.76], [486, 1.32], [501, 1.49], [506, 1.83], [512, 1.44], [518, 1.69], [530, 1.62], [539, 1.73], [547, 1.3], [549, 1.36], [552, 1.57], [572, 1.55], [583, 1.46], [628, 1.2], [639, 1.43], [649, 1.14], [658, 1.03], [673, 1.16], [682, 1.06], [701, 1.07], [705, 1.04]]}]}, "measured": ["Measured on Zn2TiO4 (alloy, Fd-3m): bulk modulus 162 GPa (synchrotron XRD in a diamond-anvil cell).", "Measured on Zn2TiO4 (spinel, Fd-3m): density 5.12 g/cm³.", "Measured on Zn2TiO4 (spinel, Fd-3m): density 5.32 g/cm³ (X-ray density).", "Measured on Zn2TiO4 (Fd-3m): heat capacity 32.821 cal/(mol K) (298 K).", "Measured on Zn2TiO4 (Fd-3m): heat capacity 137.3 J/(mol K) (298.15 K).", "Measured on Zn2TiO4 (alloy, Fd-3m): linear thermal expansion coefficient 11.7 10⁻⁶/K (293 to 1298 K, high-temperature powder XRD).", "Measured: volume 10.81 Å³/atom (diffraction)."], "ground_state": {"method": "r²SCAN", "program": "dft", "energy_above_hull_meV_per_atom": 13, "magnetic_order": "none"}, "notes_on_the_results": {"notes": ["As a check, a set that samples the zone more coarsely (one special wavevector, in a supercell of 56 atoms) gives a mean coefficient of 8.6 × 10⁻⁶/K and a mean Grüneisen parameter of 1.49, both at 300 K. Along an axis the two sets' coefficients differ by up to 0.4 × 10⁻⁶/K. Both sets were chosen by the learned potentials PET-OMAD and PET-MAD, which give 8.8 and 9.5 × 10⁻⁶/K for the mean coefficient at 300 K, on structures that the potentials relaxed and DFT didn't.", "In the coarser set of wavevectors, the Grüneisen parameters of the groups of modes differ by up to 0.01, and their mean frequencies by up to 1%.", "No mode at these wavevectors has a negative Grüneisen parameter.", "In DFT the crystal has no imaginary mode at the wavevectors that were calculated for these numbers, near the volume that zero-point motion gives it. It is stable throughout the zone in the learned potentials PET-OMAD, PET-MAD and PET-OMat, on structures that the potentials relaxed and DFT didn't.", "A separate calculation of its harmonic spectrum, by frozen waves, found no imaginary mode at its own wavevectors."]}, "run_times": {"this_property": ["The learned potential PET-OMAD, relaxation, and quasi-harmonic phonons in supercells (28-atom unit cell): 6.7 min on 4 vCPUs (AMD EPYC).", "The learned potential PET-MAD, relaxation, and quasi-harmonic phonons in supercells (28-atom unit cell): 7.0 min on 4 vCPUs (AMD EPYC).", "The learned potential PET-OMat, relaxation, and quasi-harmonic phonons in supercells (28-atom unit cell): 6.5 min on 4 vCPUs (AMD EPYC).", "r²SCAN single point, 28 runs (28 atoms, 72 k-points): 20 to 30 s each on 4 vCPUs (AMD EPYC), summing to 11 min.", "r²SCAN single point, 252 runs: from 25 s (56 atoms, 30 k-points) to 2.1 min (112 atoms, 18 k-points) on 16 vCPUs, summing to 4.2 h.", "Together these used 70 vCPU-hours."]}}